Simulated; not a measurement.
{"step": "CHCHCCHCH* → CHCHCCH* + CH*", "face": "Ir(100)", "about": "Part of a network of reactions for the thermal atomic layer deposition of Ir on itself. The slab was cut from the crystal at rev-vdW-DF2's lattice (a = 3.859 Å), and is 7.7 Å thick, with its lowest 60% of atoms held. In rev-vdW-DF2 its surface energy is 22% above that of the lowest face that was tried, (111). In rev-vdW-DF2's tests of this slab with Cl, CO and an adatom, a finer k-mesh than the energies' moved an energy of adsorption by up to 0.009 eV (0.5%), a wider cell (where the site was the same) by 0.02 eV (0.9%), and more held layers by 0.06 eV (3.3%), where the percentages are of those energies' mean size. This face is as it was cut. A real clean Ir(100) takes on a denser, nearly hexagonal top layer, which many adsorbates undo, and which wasn't calculated.", "method": "Plane-wave PAW DFT in our DFT code. rev-vdW-DF2 made the structures and vibrations, from starts that learned potentials proposed, and r²SCAN+rVV10, optB88-vdW and RPBE are single points on those structures. optB88-vdW is close kin to rev-vdW-DF2, so their agreement shows little, and RPBE has no dispersion, so it binds large fragments too weakly. A star marks what is adsorbed. Each fragment is alone in its cell on a clean face, where a film that grows is crowded and rough. Energies are electronic, with no zero-point energy unless they say so. The slab is Ir80, with its lowest 48 atoms held, in a cell of 1.19 nm² by 25 Å, with a dipole correction. Its k-mesh is 2×2 shifted for structures and 3×3 shifted for energies, which are extrapolated from a Gaussian smearing of 0.2 eV. Each energy had a search for lower electronic states. rev-vdW-DF2's also tested for a magnet, and the other methods have spin only where it found one. Wavenumbers are with the slab held still, so by the reduced mass the stretch of a bond to one of its atoms is too low, by up to about half where that atom is much the lighter. Reactants and products are each at their lowest found, and apart, from runs that aren't among those timed here. Atoms count as bonded within 1.22 times the sum of their covalent radii plus 0.1 Å, and hollows of different stacking aren't told apart.", "search": "The learned potential PET-MAD began 18 scans and 40 guesses with the bonds half made, and refined the lowest, which it also tried at 24 other places. Another learned potential climbed from 32 copies of the lowest tops. DFT tried 1 of the lowest paths, and a lower one may exist. Moves between sites and conformers are taken to be faster than the step. One calculator jumped between all these structures, which is the likely cause of any warning on its trajectory's energy.", "known_errors": ["Against 15 barriers of small molecules on Ru, Rh, Ir and NiAl, derived from measurements (three are those of functionals that match molecular beams, one of them RPBE), the mean absolute error was 0.41 eV (46% of the mean size) in rev-vdW-DF2, 0.50 (55%) in r²SCAN+rVV10, 0.35 (39%) in optB88-vdW and 0.16 (18%) in RPBE. On average rev-vdW-DF2 put the 7 from the gas 0.56 eV (77%) too low, the 5 splittings on the surface 0.29 eV (31%) too low and the 3 recombinations 0.28 eV (22%) too high. In rev-vdW-DF2, 29 differences between them of over 0.2 eV (0.87 on average) were 58% off, and 86% had the right sign. So rev-vdW-DF2 missed our pass mark (0.2 eV and 25%, with differences under 50% off and 85% right in sign). RPBE met it. Trends between faces are barely tested. No measured case had a halogen, a precursor or a large ligand, or was on Mo or a silicide.", "A random 162 steps were searched again on PET-MAD alone, about three times as hard and from another seed. In rev-vdW-DF2 its top was over 0.1 eV lower (about 14% of a typical barrier) in 24, and that much higher in 11. Only 10 of the lower ones were converged saddles that lead to the products, and those were at most 0.5 eV lower.", "As a test of the program alone, VASP made r²SCAN+rVV10 single points on the same structures for 1099 steps of smaller fragments without spin. Its barriers differed from our DFT code's by a mean 0.004 eV (0.6% of their mean size), and by at most 0.03."], "outcome": "The top is a saddle that was converged on DFT's forces, with a negative curvature along its mode. DFT relaxations from its two sides gave the structures before and after it. Those could stop at 0.05 eV/Å, so either may be a shelf and no true minimum.", "top_above_the_reactants_eV": {"rev-vdW-DF2": 1.41, "r²SCAN+rVV10": 1.41, "optB88-vdW": 1.44, "RPBE": 1.42, "range": "0.03 eV, 2% of their mean size (0.03 eV without RPBE)"}, "reaction_energy_eV": {"rev-vdW-DF2": -0.13, "r²SCAN+rVV10": -0.16, "optB88-vdW": -0.03, "RPBE": -0.14, "range": "0.13 eV, 113% of their mean size (0.13 eV without RPBE)", "signs": "too near zero to tell"}, "rates": {"about": "By transition-state theory, at kT/h over the highest in free energy of the top and the two sides, with no tunnelling, diffusion or count of equivalent paths. Where two fragments meet, a constant is per site, and is to be multiplied by both coverages. The adsorbate's atoms vibrate harmonically on a rigid slab, with imaginary modes and those under 50 cm⁻¹ raised to that, which understates the entropy of what is loosely bound.", "°C": [200, 300, 400], "forward": {"rev-vdW-DF2_zero_point_change_to_the_top_eV": -0.09, "rev-vdW-DF2_prefactor_over_the_top_at_300_°C_per_s": "6.1e+12", "log10_rate_constant_per_s": {"rev-vdW-DF2": [-1.3, 1.2, 3.0], "r²SCAN+rVV10": [-1.4, 1.2, 2.9], "optB88-vdW": [-1.7, 0.9, 2.7], "RPBE": [-1.5, 1.1, 2.9], "range": [0.4, 0.3, 0.3], "range_without_RPBE": [0.4, 0.3, 0.3]}}, "backward": {"rev-vdW-DF2_zero_point_change_to_the_top_eV": 0.02, "rev-vdW-DF2_prefactor_over_the_top_at_300_°C_per_s": "5.3e+12", "log10_rate_constant_per_s": {"rev-vdW-DF2": [-3.9, -1.0, 1.1], "r²SCAN+rVV10": [-4.2, -1.3, 0.8], "optB88-vdW": [-3.1, -0.4, 1.6], "RPBE": [-4.1, -1.1, 0.9], "range": [1.1, 0.9, 0.8], "range_without_RPBE": [1.1, 0.9, 0.8]}}}, "in_rev-vdW-DF2": {"apart": {"CHCHCCHCH*": "C to 2 Ir (×3); C to 1 Ir", "CH*": "C to 4 Ir", "CHCHCCH*": "C to 2 Ir (×3); C to 1 Ir"}, "along_the_path": {"before": {"eV_against_the_top_on_the_structures_mesh": -1.42, "parting_C6–C8_Å": 1.44, "bonded": "C to 2 Ir (×3); C to 1 Ir"}, "top": {"eV_against_the_top_on_the_structures_mesh": 0.0, "parting_C6–C8_Å": 2.12, "bonded": "C to 2 Ir (×4); C to 1 Ir"}, "after": {"eV_against_the_top_on_the_structures_mesh": -1.08, "parting_C6–C8_Å": 3.08, "bonded": "C to 2 Ir (×3); C to 1 Ir; C to 4 Ir"}}, "at_the_top": {"bonds_to_the_slab_Å": {"C1–Ir(s)": [2.06, 2.14], "C3–Ir(s)": [2.41], "C5–Ir(s)": [2.04, 2.09], "C6–Ir(s)": [2.12, 2.13], "C8–Ir(s)": [1.92, 1.98]}, "own_bonds_Å": {"C1–H2": 1.1, "C1–C3": 1.45, "C3–H4": 1.1, "C3–C5": 1.45, "C5–C6": 1.47, "C6–H7": 1.1, "C8–H9": 1.1}, "bader_charge_e": -0.76, "bader_charges_e": {"C1": -0.24, "H2": 0.06, "C3": -0.05, "H4": 0.06, "C5": -0.21, "C6": -0.23, "H7": 0.07, "C8": -0.31, "H9": 0.1}, "work_function_eV": {"clean": 5.81, "with_it": 5.02}, "d_band_centre_of_the_bonded_atoms_when_clean_eV": -2.02, "largest_move_of_a_slab_atom_Å": 0.21, "wavenumbers_cm-1": "323i 228 256 297 372 434 496 524 556 606 636 655 685 758 822 869 885 978 1069 1093 1164 1180 1328 2988 3004 3009 3029", "structure_Å": "C1 0.00 0.00 1.62; H2 -0.05 -0.78 2.39; C3 -0.50 1.30 2.02; H4 -1.21 1.32 2.87; C5 -0.01 2.57 1.51; C6 -0.99 3.66 1.67; H7 -1.59 3.71 2.58; C8 0.11 5.46 1.44; H9 0.15 5.78 2.49; Ir(s) 1.34 -0.31 0.09; Ir(s) -1.40 -0.37 0.05; Ir(s) -1.55 2.33 0.11; Ir(s) 1.42 2.44 0.06; Ir(s) -1.41 5.15 0.21; Ir(s) 1.43 5.15 0.09"}}, "run_times": ["a search for a fragment's poses with the learned potential PET-MAD (89 atoms): 653 s on 16 vCPUs (AMD EPYC).", "a search for a step's saddles with the learned potential PET-MAD (89 atoms): 621 s on 16 vCPUs (AMD EPYC).", "rev-vdW-DF2 search for a saddle and its ends in our DFT code, with the learned potential PET-MAD choosing the steps (89 atoms): 1,204 s on 16 vCPUs (Intel Xeon).", "rev-vdW-DF2 relaxation of a slab in our DFT code (80 atoms): 58 s on 16 vCPUs (Intel Xeon).", "rev-vdW-DF2 single point on a slab in our DFT code, with a search for lower electronic states, 3 runs (80 to 89 atoms): 29 to 840 s each on 16 vCPUs (AMD EPYC, Intel Xeon).", "r²SCAN+rVV10 single point on a slab in our DFT code, with a search for lower electronic states, 2 runs (80 to 89 atoms): 193 to 335 s each on 16 vCPUs (AMD EPYC, Intel Xeon).", "optB88-vdW single point on a slab in our DFT code, with a search for lower electronic states, 2 runs (80 to 89 atoms): 49 to 97 s each on 16 vCPUs (AMD EPYC).", "RPBE single point on a slab in our DFT code, with a search for lower electronic states, 2 runs (80 to 89 atoms): 56 to 182 s each on 16 vCPUs (AMD EPYC, Intel Xeon).", "searches for saddles and their ends with a learned potential, and not DFT (89 atoms): 21 s on one shared H100.", "rev-vdW-DF2 force constants of an adsorbate by finite differences in our DFT code, 2 runs (89 atoms): 505 to 560 s each on 16 vCPUs (AMD EPYC)."]}